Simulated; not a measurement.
{"formula": "K3CrBr6", "space_group": "P2_1/c", "property": "Bader charges", "method": {"name": "r²SCAN+U+rVV10 (U = 1 eV on Cr), with Bader's analysis of the density", "program": "our DFT code", "known_error": "In our tests on over 100 crystals, our DFT code's and VASP's mean charges of an element differed by 0.01 e in the median, and by about 0.3 e at most, in perchlorates, where our DFT code's match a calculation with all the electrons."}, "notes": ["A Bader charge is not an oxidation state: in a salt it's usually smaller, and in an alloy it also counts how the atoms share the space.", "Our own script averages the atoms' charges, and gives any maximum of the density on a bond between two like atoms of a non-metal or metalloid to those atoms.", "The remaining notes are on the crystal's structure and ground state.", "In our tests on five chlorides and bromides, the gap in r²SCAN with a U was up to 1.5 eV too narrow.", "r²SCAN+U+rVV10 can choose the wrong magnetic order, or give one to a crystal that really has none."], "caution": "The crystal's structure or ground state is in some doubt; see the notes after the results.", "values": {"mean_charges_e": {"K": 0.85, "Cr": 1.52, "Br": -0.68}, "mean_basin_volumes_Å3": {"K": 21.7, "Cr": 10.2, "Br": 39.9}}, "structure": {"cell": {"a": 7.347, "b": 7.973, "c": 13.052, "beta": 124.38}, "sites": [["K", "2a", 0, 0, 0], ["K", "4e", 0.2883, 0.0882, 0.7547], ["Cr", "2d", 0.5, 0, 0.5], ["Br", "4e", 0.168, 0.0302, 0.2797], ["Br", "4e", 0.2658, 0.6614, 0.0521], ["Br", "4e", 0.4039, 0.2252, 0.0571]], "relaxed_in": "r²SCAN+U+rVV10 (U = 1 eV on Cr)", "starting_structure": "a calculated one from the Alexandria database"}, "ground_state": {"method": "r²SCAN+U+rVV10", "program": "our DFT code", "energy_above_hull_meV_per_atom": 12, "magnetic_order": "ferromagnetic", "kind_of_order_is_decided_in_this_method": false}, "notes_on_the_results": {"notes": ["The remaining notes are on the crystal's structure and ground state.", "The magnetic order is undecided, since the lowest states are too close to rank with confidence. The spins lie 7.3 Å or more apart and hardly couple, so they would be paramagnetic at all but the lowest temperatures."]}, "run_times": {"this_property": ["Our DFT code, r²SCAN+U+rVV10 single point with Bader charges (20 atoms, 72 k-points, spin-polarised): 32 s on 16 vCPUs (AMD EPYC)."]}}